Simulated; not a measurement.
{"formula": "La2Ir3ZnP4", "space_group": "P-4m2", "property": "electric field gradients and quadrupole couplings", "method": {"name": "r²SCAN", "program": "dft", "known_error": "These runs use's own PAW data, which differ from the ground state's."}, "notes": ["The gradients are for atoms at rest. Vzz is the tensor's principal value of largest size. A coupling is the size of eQVzz/h, for the isotope's tabulated quadrupole moment Q (Stone, IAEA, INDC(NDS)-0833, 2021). A site's number counts its element's sites in the structure's order.", "Spin–orbit coupling is left out, which can move the gradients at and beside Ir. In our tests it moved some heavy elements' by next to nothing, and Bi's in Bi₂Se₃ by over half."], "caution": "Some of these results are doubtful; see the notes after them.", "values": {"sites": {"La": {"Vzz_1e21_V_per_m2": 3.23, "asymmetry": 0.25, "isotope": "139La", "quadrupole_coupling_size_MHz": 16.1, "highest_NQR_line_MHz": 3.43}, "Ir1": {"Vzz_1e21_V_per_m2": -9.7, "asymmetry": 0.0, "Vzz_axis": "along c", "isotope": "191Ir", "quadrupole_coupling_size_MHz": 191, "highest_NQR_line_MHz": 95.7}, "Ir2": {"Vzz_1e21_V_per_m2": -5.33, "asymmetry": 0.76, "Vzz_axis": "along c (towards a neighbouring P)", "isotope": "191Ir", "quadrupole_coupling_size_MHz": 105, "highest_NQR_line_MHz": 57.4}, "Zn": {"Vzz_1e21_V_per_m2": -1.14, "asymmetry": 0.0, "isotope": "67Zn", "quadrupole_coupling_size_MHz": 3.36, "highest_NQR_line_MHz": 1.01}, "P1": {"Vzz_1e21_V_per_m2": -2.46, "asymmetry": 0.0}, "P2": {"Vzz_1e21_V_per_m2": -3.02, "asymmetry": 0.0}, "P3": {"Vzz_1e21_V_per_m2": -0.85, "asymmetry": 0.68}}}, "structure": {"cell": {"a": 4.247, "c": 9.611}, "sites": [["La", "2g", 0, 0.5, 0.2576], ["Ir", "1a", 0, 0, 0], ["Ir", "2g", 0, 0.5, 0.6087], ["Zn", "1b", 0.5, 0.5, 0], ["P", "1c", 0.5, 0.5, 0.5], ["P", "1d", 0, 0, 0.5], ["P", "2g", 0, 0.5, 0.8617]], "relaxed_in": "r²SCAN", "starting_structure": "a calculated one from the Alexandria database"}, "ground_state": {"method": "r²SCAN", "program": "dft", "energy_above_hull_meV_per_atom": 67, "magnetic_order": "none"}, "notes_on_the_results": {"notes": ["By Löwdin's projections in the DFT code, Ir1's d orbitals hold 8.22 electrons, and dxy + dx²−y² − (dxz + dyz)/2 − dz² is +0.08, with z along the axis of Vzz; Ir2's d orbitals hold 8.02 electrons, and dxy + dx²−y² − (dxz + dyz)/2 − dz² is −0.14, with z along the axis of Vzz. These counts move charge from anions to cations, so they compare only between sites with like neighbours, and to about 0.03 electron. A positive imbalance makes Vzz more positive, but uneven p orbitals, which aren't counted, often outweigh it.", "The gradient at Ir1 and Ir2 is less sure than the known error says.", "At La, Zn, P1, P2 and P3, a coarser mesh of k-points may change the gradient by up to a quarter, or by 0.04 × 10²¹ V/m² where it is small."]}, "run_times": {"this_property": ["r²SCAN single point with electric field gradients (10 atoms, 2,352 k-points): 2.1 min on 4 vCPUs (Intel Xeon).", "r²SCAN single point with electric field gradients on a coarser k-mesh as a check (10 atoms, 1,152 k-points): 44 s on 4 vCPUs (Intel Xeon).", "r²SCAN single point (10 atoms, 512 k-points): 30 s on 4 vCPUs (AMD EPYC).", "Together these used 13 vCPU-minutes."]}}